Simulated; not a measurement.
{"formula": "FeCuSb", "space_group": "P4/nmm", "property": "vacancy", "of": {"defect": "Cu vacancy", "charge": 0}, "method": {"name": "r²SCAN supercell, relaxed in a fixed cell", "program": "dft", "known_error": "In 25 pure metals the vacancy's energy was 0.3 eV from the measured one on average and up to 1.1 eV off; no alloy or metallic compound was checked, and of magnetic compounds only two oxides, whose O vacancies were 0.3 and 0.9 eV too high."}, "notes": ["It is in a ferromagnetic supercell of 48 atoms that repeats every 10.0 Å.", "The values leave out spin–orbit coupling.", "The remaining notes are on the crystal's structure and ground state.", "r²SCAN puts the magnetic metals Cr, Fe and Co too low in energy beside many of their compounds, so one that has been made can seem unstable, most of all where that element is among its competing phases.", "In square sheets of Fe in tetrahedra, r²SCAN gives moments that are too large, and often a gap. Real crystals with such sheets are mostly metals, with smaller moments or, as in FeSe and LiFeAs, no magnetic order.", "r²SCAN can give a metal moments that are too large, or that the real one lacks, and can choose the wrong order."], "caution": "Some of these results are doubtful; see the notes after them.", "values": {"formation_energy_with_its_atom_put_in_its_element_eV": 0.27, "the_same_with_no_atom_moved_eV": 0.35, "element_as": "fcc Cu (space group Fm-3m)", "change_of_net_moment_muB": 0.0}, "structure": {"origin_choice": 2, "cell": {"a": 3.874, "c": 6.372}, "sites": [["Fe", "2a", 0.75, 0.25, 0], ["Cu", "2c", 0.25, 0.25, 0.2771], ["Sb", "2c", 0.25, 0.25, 0.6965]], "relaxed_in": "r²SCAN", "starting_structure": "a calculated one from the Materials Cloud three-dimensional crystals database, as copied in the data set Massive Atomic Diversity"}, "ground_state": {"method": "r²SCAN", "program": "dft", "energy_above_hull_meV_per_atom": 45, "magnetic_order": "ferromagnetic"}, "notes_on_the_results": {"notes": ["Relaxing moves the nearest atoms: 4 Fe by 0.03 Å inwards; 5 Sb by 0.04 Å inwards.", "A learned potential (PET-OMat) gave DFT its first guess, and found no other low minimum by pushing the atoms around this vacancy.", "The crystal lies above a mixture that has elemental Cu, so Cu's chemical potential in it may be above the element's, which would raise the energy by as much."]}, "run_times": {"this_property": ["The learned potential PET-OMat, relaxations of a supercell with a vacancy (47 atoms, 1 defect position): 23 s on 16 vCPUs (Intel Xeon).", "r²SCAN relaxation in a fixed cell, 2 runs (3×3×3 k-mesh, spin-polarised, 4 steps): 2.2 min (47 atoms) and 2.6 min (48 atoms) on 16 vCPUs (Intel Xeon).", "r²SCAN single point, 2 runs (6 atoms, spin-polarised): 6 s (216 k-points) and 19 s (1,536 k-points) on 4 vCPUs (AMD EPYC).", "r²SCAN single point, 2 runs (47 atoms, spin-polarised): 35 s (3×3×3 k-mesh) and 4.0 min (192 k-points) on 16 vCPUs.", "Together these used 2.6 vCPU-hours.", "Its runs, timed or not, include those on the perfect crystal, but not any shared ones behind its element's energy."]}}